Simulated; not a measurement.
{"formula": "C10H16Cl5Cu3N4Se2", "space_group": "C2/c", "property": "relaxed structure and formation energy", "method": {"name": "r²SCAN+rVV10", "program": "dft", "known_error": "On molecular and organic crystals with hydrogen in our tests, none with a Hubbard U, it put 14 formation energies 0.1 eV per atom below their measured enthalpies, and made volumes 5% too small, on average. Its competing phases and elements may have used any of our builds. Put on one zero, their energies agreed within 0.13 meV per atom in nine of ten, but about one magnetic run in fifty ended in another state."}, "notes": ["The hull is built from a list of measured and predicted phases of these elements, in the same method. Most of those were relaxed by a learned potential and then loosely by DFT, which in a few left the potential's cell as it was.", "In our tests the cohesive energies of 22 transition metals missed by 0.4 eV per atom on average, and a compound carries its elements' errors in proportion.", "The formation energy leaves out zero-point energy, which matters with so much hydrogen.", "An organic compound can lie far above the hull and still keep, since its bonds change only over high barriers.", "The groups are judged by their atoms' distances, and leave out bonds to metals.", "A label such as N1 counts that element's sites, in the structure's order.", "Our list of phases has no other structure of this formula, so none was compared.", "r²SCAN binds monovalent Cu in halides too weakly against divalent Cu and the metal, by 0.3 to 0.5 eV for each Cu atom in our tests against measurement. So it makes the real CuCl, CuBr and CuI unstable, and halides with less Cu too stable.", "r²SCAN+rVV10 puts Cu's and Ag's filled d levels too high, so such a compound's gap is typically 0.6 to 1.1 eV too narrow, and can close."], "values": {"formation_energy_eV_per_atom": -0.213, "energy_above_hull_meV_per_atom": 262, "cohesive_energy_eV_per_atom": 4.16, "band_gap_eV": 0.73, "gap_is_direct": false, "least_direct_gap_eV": 0.75, "density_g_per_cm3": 2.47, "volume_Å3_per_atom": 12.05, "magnetic_order": "none", "covalent_groups_of_non_metals_per_formula_unit": {"C10H16N4Se2": 1}, "dimensions_of_bonding": 1, "is_polar": false, "nearest_neighbours_Å": {"H–C": 1.07, "N–C": 1.35, "C–Se": 1.88, "Cu–Cl": 2.13}, "neighbours": {"N1 and N2": "3 C at 1.35 to 1.46 Å", "H1, H2, H3, H4, H5, H6, H7 and H8": "1 C at 1.07 to 1.09 Å", "Cu1": "3 Cl (2 at 2.13 and 1 at 3.00 Å, the nearest two 172° apart) [CuCl₃, flat, with angles of 94 and 172°]", "Cu2": "4 Cl at 2.30 to 2.35 Å [CuCl₄ tetrahedron, angles 98 to 114°]", "C1 and C3": "3 H at 1.09 Å and 1 N at 1.45 to 1.46 Å", "C2": "2 N at 1.35 Å (107° apart) and 1 Se at 1.88 Å", "C4 and C5": "1 H at 1.07 to 1.08 Å, 1 C at 1.36 Å and 1 N at 1.37 Å (C–C–N 107°)", "Se": "1 C at 1.88 Å and 1 Se at 2.49 Å (C–Se–Se 95°)", "Cl1": "3 Cu (2 at 2.31 and 1 at 3.00 Å, the nearest two 139° apart)", "Cl2 and Cl3": "2 Cu at 2.13 to 2.35 Å (82 to 87° apart)"}, "shortest_distances_of_other_pairs_Å": {"Cu–Cu": 3.03, "Cu–Se": 3.23}, "lowest_mixture_of_other_formulas": [{"formula": "NH4Cl", "space_group": "P-43m", "share_of_atoms": 0.6, "formation_energy_eV_per_atom": -0.706, "structure_is_from": "the Materials Project"}, {"formula": "C", "share_of_atoms": 0.25}, {"formula": "CuSe", "space_group": "P-3m1", "share_of_atoms": 0.075, "formation_energy_eV_per_atom": -0.189, "structure_is_from": "our own calculations"}, {"formula": "Cu3Cl4", "space_group": "I-42m", "share_of_atoms": 0.044, "formation_energy_eV_per_atom": -0.725, "structure_is_from": "OQMD"}, {"formula": "Cu3Se2", "space_group": "P-42_1m", "share_of_atoms": 0.031, "formation_energy_eV_per_atom": -0.182, "structure_is_from": "the Materials Project"}], "energy_above_that_mixture_meV_per_atom": 262}, "structure": {"cell": {"a": 12.184, "b": 12.176, "c": 13.733, "beta": 108.87}, "sites": [["N", "8f", 0.1527, 0.2237, 0.3014], ["N", "8f", 0.1771, 0.1284, 0.1765], ["H", "8f", 0.0352, 0.2935, 0.3667], ["H", "8f", 0.1222, 0.1839, 0.4378], ["H", "8f", 0.1384, 0.0662, 0.0289], ["H", "8f", 0.1344, 0.0315, 0.6242], ["H", "8f", 0.1827, 0.3169, 0.4349], ["H", "8f", 0.1953, 0.3818, 0.2548], ["H", "8f", 0.2282, 0.2603, 0.0969], ["H", "8f", 0.2294, 0.4819, 0.8822], ["Cu", "4e", 0, 0.7483, 0.25], ["Cu", "8f", 0.0009, 0.4316, 0.9081], ["C", "8f", 0.1212, 0.2561, 0.3909], ["C", "8f", 0.1464, 0.1212, 0.2622], ["C", "8f", 0.1805, 0.0389, 0.1076], ["C", "8f", 0.1881, 0.295, 0.2402], ["C", "8f", 0.2036, 0.2352, 0.162], ["Se", "8f", 0.0994, 0.0067, 0.8141], ["Cl", "4e", 0, 0.502, 0.25], ["Cl", "8f", 0.0062, 0.239, 0.9067], ["Cl", "8f", 0.152, 0.4988, 0.5462]], "relaxed_in": "r²SCAN+rVV10", "before_relaxation": {"source": "a measured one from the Crystallography Open Database", "space_group": "C2/c", "cell": {"a": 12.238, "b": 12.217, "c": 14.123, "beta": 108.61}, "sites": [["N", "8f", 0.15, 0.2238, 0.2921], ["N", "8f", 0.172, 0.1254, 0.1711], ["H", "8f", 0.0585, 0.3033, 0.3649], ["H", "8f", 0.113, 0.1942, 0.4175], ["H", "8f", 0.1309, 0.0555, 0.0378], ["H", "8f", 0.1389, 0.0276, 0.6243], ["H", "8f", 0.1905, 0.298, 0.4248], ["H", "8f", 0.1929, 0.3681, 0.2379], ["H", "8f", 0.2193, 0.2587, 0.1031], ["H", "8f", 0.2483, 0.4808, 0.8902], ["Cu", "4e", 0, 0.7163, 0.25], ["Cu", "8f", 0.0034, 0.4235, 0.9186], ["C", "8f", 0.1259, 0.2577, 0.3826], ["C", "8f", 0.1423, 0.1205, 0.2552], ["C", "8f", 0.1735, 0.0356, 0.1053], ["C", "8f", 0.1825, 0.2928, 0.23], ["C", "8f", 0.1967, 0.2327, 0.1559], ["Se", "8f", 0.095, 0.0048, 0.8095], ["Cl", "4e", 0, 0.5132, 0.25], ["Cl", "8f", 0.0061, 0.2304, 0.903], ["Cl", "8f", 0.1559, 0.4945, 0.5464]]}}, "measured": ["Measured at 168 K: a = 12.238 Å, b = 12.217 Å, c = 14.123 Å and β = 108.61° (Kimani et al., Acta Crystallographica C, 2011; COD 2018102). The relaxed volume is 3.7% smaller. In the measured cell, the relaxed fractional coordinates put the farthest atom 0.39 Å from its measured place. One Cl atom's nearest neighbours in the measured crystal include Cu at 2.48 Å, and in the relaxed one those two lie 3.00 Å apart, while another Cu has come from 2.49 to 2.31 Å."], "notes_on_the_results": {"notes": ["DFT reaches this structure both by itself and after a learned potential has taken the relaxation's first steps. No distortion of lower symmetry was looked for, except any that an order of spins or orbitals brings, so the crystal may be unstable against one.", "Through its 3 Cl, Cu1 shares edges with 2 Cu. Through its 4 Cl, Cu2 shares edges with 2 Cu, and a corner with 1 Cu (Cu–Cl–Cu 139°). That count leaves out N, C and Se.", "The strongest bonds, judged by their lengths, form chains and separate C₁₀H₁₆N₄Se₂ groups, and the shortest contact between those is H–H at 2.35 Å. That joins two of one kind of part, and not parts of different kinds. Between atoms other than H it is Se–Cl at 3.02 Å.", "The formation energy is relative to N₂ molecules, H₂ molecules, fcc Cu, graphite, trigonal Se and Cl₂ molecules.", "No lower state came from starting with parallel or opposed spins.", "The band gap is indirect, from the zone-boundary point k = (0.5, 0.5, 0) to the zone-boundary point k = (0, 1, 0). The least direct gap lies at the zone-boundary point k = (0.5, 0.5, 0). Here k is in the reciprocal axes of the conventional cell."]}, "run_times": {"relaxation_and_ground_state": ["The learned potential PET-MAD, first guess at the structure, which DFT may not use (80 atoms): 51 s on 4 vCPUs (AMD EPYC).", "r²SCAN+rVV10 single point, 6 runs (80 atoms): from 13 s (12 k-points, light settings) to 34 s (64 k-points) on 16 vCPUs (AMD EPYC), summing to 2.5 min.", "r²SCAN+rVV10 relaxation, 3 runs (80 atoms): from 29 s (45 k-points, 2 steps) to 1.9 min (24 k-points, 18 steps) on 16 vCPUs (AMD EPYC), summing to 2.9 min.", "r²SCAN+rVV10 single point with band energies, 2 runs (80 atoms, 30 k-points): 47 s (bands at 43 k-points) and 54 s (bands at 53 k-points) on 16 vCPUs (AMD EPYC).", "Together these used 1.9 vCPU-hours."]}}